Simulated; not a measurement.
{"formula": "CsHg2", "space_group": "Imma", "property": "orbital make-up of the electronic states", "method": {"name": "r²SCAN, with Löwdin's projections of the states", "program": "our DFT code", "known_error": "In our tests on 61 crystals, our DFT code and VASP agreed within 0.05 eV on a centre and 1 point on a share nine times in ten, but another choice of orbitals often changes a share by 10 to 60% of itself, and typically moves a centre by 0.1 eV, or by 0.3 for an early metal's d and 0.7 for a metal's p."}, "notes": ["Our DFT code projects the states on free atoms' orbitals, made orthogonal by Löwdin's method, and our own script averages over energy, so counts and shares are approximate.", "A shell's centre is the mean energy of the middle 80% of its filled states, over all its element's atoms, and its marks are the means around their 10% and 90% points. Its count includes its share of the bonds, so a formally empty shell has one too.", "Energies are from the Fermi level, and states are counted down to −17 eV. A shell may have gaps between its marks, so its centre is a mean and needn't be a level. Weight in a distant band can pull a mark far out, and the centre too.", "Densities of states are of both spins, and are converged to about 5%, except beside narrow peaks and in dips. Those at the Fermi level are averaged over about 0.1 eV, so beside a steep edge they take in its tail.", "The empty d shell of Cs isn't projected on, though those of Ca, Sr and Ba are. So the other atoms' figures take in part of that weight, and can read up to about a fifth higher than they would beside one of those three.", "These states are calculated without spin–orbit coupling, which would split Cs 5p and Hg 5d."], "caution": "Some of these results are doubtful; see the notes after them.", "structure": {"cell": {"a": 5.642, "b": 8.744, "c": 9.32}, "sites": [["Cs", "4e", 0, 0.25, 0.0572], ["Hg", "8h", 0, 0.0716, 0.6686]], "relaxed_in": "r²SCAN", "starting_structure": "a calculated one from the Materials Project"}, "values": {"filled_shells": {"Cs 5p": {"electrons_per_atom": 6.0, "centre_eV": -10.39, "lower_mark_eV": -10.6, "upper_mark_eV": -10.1}, "Hg 5d": {"electrons_per_atom": 10.0, "centre_eV": -7.54, "lower_mark_eV": -8.0, "upper_mark_eV": -7.1}}, "states_at_the_fermi_level_per_eV_per_atom": 0.65, "mean_states_per_eV_per_atom_in_ranges_from_the_fermi_level": {"−1.5 to 0 eV": 0.24, "−0.3 to 0 eV": 0.58, "0 to 0.3 eV": 0.66, "0 to 1.5 eV": 0.64}, "shares_at_the_fermi_level_percent": {"the rest": 100}, "states_at_the_fermi_level_per_eV_per_atom_of_its_element": {"Hg 5d": 0.003}}, "ground_state": {"method": "r²SCAN", "program": "our DFT code", "energy_above_hull_meV_per_atom": 0, "magnetic_order": "none"}, "notes_on_the_results": {"notes": ["Within 1.5 eV of the Fermi level the density of states, per eV and atom and averaged over about 0.1 eV, is highest (0.96) at +0.90 eV. It stays above half of that from +0.58 to +1.18 eV. Within 1.5 eV of the Fermi level it is lowest (0.044) at −1.20 eV.", "The rest of the states lies in shells that aren't named, such as most elements' outer s, or in no orbital, as between the atoms. At the Fermi level it is so large that the named shells are a poor description. Most metals' empty p shells aren't projected on, so their neighbours' counts and shares take in part of that weight.", "The remaining notes are on the crystal's structure and ground state.", "An estimate puts this formula's other structure higher. It rests on a stored DFT result in VASP's r²SCAN, shifted by a fit to the scale of our DFT code's r²SCAN. Only the shift depends on a structure that a learned potential relaxed."]}, "run_times": {"this_property": ["Our DFT code, r²SCAN single point with density of states (6 atoms, 8×8×8 k-mesh, 14×14×14 k-mesh for the density of states): 32 s on 16 vCPUs (AMD EPYC)."]}}